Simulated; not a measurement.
{"formula": "BaZrGe2O7", "space_group": "C2", "property": "Seebeck coefficient against doping and temperature", "of": {"carriers": "electrons"}, "method": {"name": "Boltzmann equation at a constant relaxation time, on r²SCAN's bands with spin–orbit coupling", "program": "The DFT code and BoltzTraP2 26.3.1", "known_error": "In our only tests with gaps over 1 eV in r²SCAN, on three oxides and TiCoSb, whose gaps reach 2.2 eV, it fell short of all 14 measured coefficients, typically by a third."}, "notes": ["BoltzTraP2 interpolated the bands from 242 k-points that symmetry leaves distinct, and misses further points near the edges by about 1 meV.", "Each mass is that of one parabolic band with as many electrons and the same conductivity or Seebeck coefficient.", "The values without an axis are for grains of all orientations side by side. In so low a symmetry the axes are the conductivity's principal ones, which are found anew at each doping and temperature.", "While one sign of carrier conducts, the coefficient depends on how the relaxation time changes with energy, and not on its length. The second set of values has scattering in proportion to the density of states, which in doped crystals missed measurements by more, nearly always falling short, and sometimes had the wrong sign.", "Doping only moves the Fermi level in the static crystal's bands, which is crude at 10²¹ per cm³. Phonon drag and polarons are left out, and whether the crystal can be so doped or so heated isn't calculated.", "The remaining notes are on the crystal's structure and ground state.", "The gap in r²SCAN is typically 20 to 30% too narrow, by our tests."], "structure": {"cell": {"a": 7.39, "b": 8.972, "c": 4.878, "beta": 98.95}, "sites": [["Ba", "2a", 0, 0, 0], ["Zr", "2a", 0, 0.587, 0], ["Ge", "4c", 0.2139, 0.2656, 0.433], ["O", "2b", 0, 0.1872, 0.5], ["O", "4c", 0.1349, 0.7664, 0.2594], ["O", "4c", 0.1669, 0.4296, 0.2391], ["O", "4c", 0.2057, 0.628, 0.7733]], "relaxed_in": "r²SCAN", "starting_structure": "a calculated one from the Alexandria database"}, "values": {"net_doping_per_cm3": [1e+18, 1e+19, 1e+20, 1e+21], "seebeck_coefficient_microvolt_per_K": {"300 K": [-406, -215, -71, -36], "600 K": [-498, -303, -130, -60], "900 K": [-562, -366, -185, -83]}, "seebeck_coefficient_with_scattering_by_density_of_states_microvolt_per_K": {"300 K": [-353, -168, -39, 72], "600 K": [-442, -248, -79, 53], "900 K": [-496, -300, -117, 29]}, "seebeck_coefficient_by_axis_microvolt_per_K": {"best conducting": {"300 K": [-407, -216, -72, -44], "600 K": [-502, -307, -135, -76], "900 K": [-570, -374, -195, -102]}, "second": {"300 K": [-406, -216, -71, -46], "600 K": [-500, -304, -132, -66], "900 K": [-566, -370, -190, -84]}, "third": {"300 K": [-404, -213, -67, 6], "600 K": [-492, -296, -120, -5], "900 K": [-545, -348, -162, -27]}}, "conductivity_over_relaxation_time_1e18_per_ohm_m_s": {"300 K": [0.054, 0.53, 4.8, 25], "600 K": [0.05, 0.49, 4.5, 23], "900 K": [0.042, 0.42, 3.8, 19]}, "conductivity_over_relaxation_time_by_axis_1e18_per_ohm_m_s": {"best conducting": {"300 K": [0.063, 0.62, 5.8, 36], "600 K": [0.059, 0.59, 5.5, 32], "900 K": [0.052, 0.51, 4.7, 28]}, "second": {"300 K": [0.052, 0.51, 4.7, 27], "600 K": [0.048, 0.48, 4.4, 24], "900 K": [0.042, 0.41, 3.8, 20]}, "third": {"300 K": [0.046, 0.46, 4.0, 13], "600 K": [0.042, 0.41, 3.6, 12], "900 K": [0.034, 0.33, 2.9, 10]}}, "fermi_level_above_the_conduction_band_bottom_eV": {"300 K": [-0.06, 0.01, 0.14, 0.45], "600 K": [-0.17, -0.05, 0.12, 0.41], "900 K": [-0.31, -0.13, 0.08, 0.36]}, "conductivity_mass_in_electron_masses": {"300 K": [0.52, 0.53, 0.58, 1.1], "600 K": [0.57, 0.57, 0.62, 1.2], "900 K": [0.66, 0.67, 0.74, 1.4]}, "seebeck_mass_in_electron_masses": {"300 K": [0.51, 0.51, 0.52, 1.2], "600 K": [0.52, 0.52, 0.54, 1.0], "900 K": [0.57, 0.57, 0.61, 0.96]}, "highest_power_factor_over_relaxation_time_1e10_W_per_m_K2_s": {"300 K": 3.3, "600 K": 8.2, "900 K": 14}, "doping_at_that_power_factor_per_cm3": {"300 K": 1e+21, "600 K": 1e+21, "900 K": 3e+20}, "seebeck_coefficient_at_that_power_factor_microvolt_per_K": {"300 K": -36, "600 K": -60, "900 K": -127}, "with_a_coefficient_of_at_least_100_microvolt_per_K": {"highest_power_factor_over_relaxation_time_1e10_W_per_m_K2_s": {"300 K": 2.9, "600 K": 7.6}, "doping_at_that_power_factor_per_cm3": {"300 K": 3e+19, "600 K": 9e+19}, "seebeck_coefficient_at_that_power_factor_microvolt_per_K": {"300 K": -137, "600 K": -140}}, "gap_of_these_bands_eV": 4.5}, "ground_state": {"method": "r²SCAN", "program": "dft", "energy_above_hull_meV_per_atom": 49, "magnetic_order": "none"}, "notes_on_the_results": {"notes": ["The bands have a gap of 4.50 eV, against a gap of 4.50 eV without spin–orbit coupling.", "Within 0.3 eV of their bottom, the conduction bands have minima at Γ (one valley).", "The highest power factor is sought among the dopings of 10¹⁷ to 10²¹ per cm³ that give the coefficient the carriers' own sign, and leave the Fermi level within 0.5 eV of the gap. At 300 and 600 K it is still rising at one of those limits. At 300 and 600 K its coefficient is under 100 μV/K in size, so the carriers' own conduction of heat would leave a poor thermoelectric."]}, "run_times": {"this_property": ["r²SCAN+SOC single point with band energies, 3 runs (11 atoms, 64 k-points): from 26 s (bands at 36 k-points) to 63 s (bands at 164 k-points) on 16 vCPUs (Intel Xeon), summing to 2.0 min.", "BoltzTraP2, band interpolation and Boltzmann transport (11 atoms, 22 bands, 242 irreducible k-points): 12 s on 4 vCPUs (AMD EPYC).", "BoltzTraP2, band interpolation and search for valleys (11 atoms, 22 bands, 242 irreducible k-points): 4 s on 4 vCPUs (AMD EPYC).", "Together these used 33 vCPU-minutes."]}}